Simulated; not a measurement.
{"material": "amorphous In₄₃Ga₃₇Al₁₃Zn₇ oxide", "nominal_atomic_percent": {"Al": 5.27, "Ga": 15.01, "In": 17.44, "O": 59.43, "Zn": 2.84}, "how_its_cells_were_made": "The learned potential PET-MAD-S 1.6 cooled 6 melts of about 101 atoms (starting temperature 3200 to 3700 K) at 70 to 210 K/ps, with its pressure corrected to DFT's, to 45% of their starting temperature, and then to 300 K in a few ps. VASP, in r²SCAN+rVV10 without spin, then relaxed each glass's atoms and volume at 0 K. Springs kept the hot anions from pairing. So fast a quench leaves more disorder than a real glass has, and the composition may really crystallise or unmix.", "cell": "Number 5 of 6. One cell's values scatter about the glass's.", "atoms_in_the_cell": {"Al": 6, "Ga": 15, "In": 17, "O": 59, "Zn": 2}, "structure": {"method": "A learned potential's quench, last relaxed in r²SCAN+rVV10 by our DFT code.", "cubic_cell_side_angstrom": 10.742, "positions_angstrom": {"Al": [[2.06, 3.96, 0.01], [10.68, 6.27, 2.0], [7.03, 7.16, 9.36], [5.92, 8.16, 4.94], [8.94, 0.83, 5.74], [5.23, 7.27, 1.14]], "Ga": [[10.09, 3.12, 1.01], [1.0, 0.99, 9.92], [0.66, 1.52, 6.73], [4.51, 5.4, 5.42], [2.32, 4.9, 3.23], [2.29, 7.09, 0.45], [9.52, 3.92, 7.49], [7.92, 7.98, 2.49], [9.97, 9.94, 8.59], [3.49, 3.01, 6.07], [8.07, 8.66, 6.84], [7.65, 5.54, 5.67], [10.11, 9.21, 1.02], [0.58, 10.26, 3.85], [1.35, 4.82, 6.83]], "In": [[6.07, 2.31, 1.03], [10.46, 6.77, 4.89], [7.52, 4.72, 2.14], [2.51, 1.98, 2.73], [2.86, 8.07, 3.58], [10.37, 6.52, 9.52], [10.02, 3.4, 4.09], [5.38, 10.33, 2.85], [3.99, 5.53, 9.01], [6.5, 2.36, 4.7], [7.19, 4.38, 9.38], [4.84, 10.51, 6.31], [1.77, 8.26, 7.09], [7.7, 1.67, 8.26], [4.21, 1.71, 9.09], [3.92, 9.03, 9.2], [7.03, 9.94, 10.33]], "O": [[3.35, 4.9, 6.86], [1.77, 2.92, 6.93], [5.2, 3.72, 5.58], [8.36, 6.12, 9.82], [0.26, 2.41, 2.55], [3.99, 6.3, 0.39], [5.34, 10.53, 9.15], [3.03, 7.27, 8.53], [5.88, 8.08, 10.41], [8.65, 7.13, 5.93], [4.41, 8.6, 2.06], [7.88, 8.47, 8.64], [6.32, 8.99, 6.42], [0.15, 0.78, 5.12], [0.48, 5.22, 3.47], [9.52, 7.22, 3.03], [10.73, 7.52, 0.62], [1.42, 5.58, 10.49], [7.19, 1.12, 6.35], [4.32, 8.83, 4.8], [0.63, 0.44, 8.18], [8.87, 3.19, 9.13], [9.67, 4.91, 1.35], [5.1, 0.78, 4.48], [3.15, 9.74, 7.34], [2.13, 10.61, 2.88], [1.06, 8.65, 4.67], [3.54, 6.03, 4.02], [4.22, 1.12, 1.7], [10.73, 10.33, 10.48], [2.55, 8.84, 0.01], [4.17, 1.61, 7.05], [8.54, 1.65, 4.18], [9.61, 2.1, 6.84], [0.15, 4.96, 8.25], [8.44, 2.45, 1.29], [0.73, 2.74, 10.55], [3.36, 3.64, 9.61], [6.03, 6.43, 5.3], [8.54, 0.16, 9.3], [6.14, 2.37, 9.5], [9.25, 10.03, 6.63], [1.37, 6.52, 6.09], [6.31, 4.37, 0.49], [7.77, 4.43, 7.08], [2.76, 0.74, 10.18], [0.02, 8.27, 8.3], [1.78, 6.85, 2.24], [2.56, 3.86, 1.7], [8.26, 4.68, 4.14], [6.18, 3.22, 2.88], [9.95, 10.13, 2.63], [2.65, 3.29, 4.36], [5.96, 5.96, 8.61], [6.93, 8.94, 3.7], [8.31, 8.82, 0.89], [6.64, 6.69, 2.07], [10.43, 4.45, 5.84], [6.81, 0.3, 1.45]], "Zn": [[3.01, 10.35, 1.07], [8.63, 0.84, 2.35]]}}, "density": {"method": "The volume that VASP's r²SCAN+rVV10 gave after the learned potential's quench.", "known_error": "It was 4% from the measured density (root mean square) in 45 oxide glasses and dense films.", "g_per_cm3": 5.67}, "thermal_conductivity": {"method": "Calculated by the harmonic theory of Allen and Feldman, in r²SCAN+rVV10 without spin, by our plane-wave PAW DFT code. That relaxed the cell's atoms again at its volume, to 0.003 eV/Å, and found its force constants by perturbation theory, at 500 eV and Γ. They were interpolated to 4×4×4 wavevectors, with the long-ranged forces of the Born charges. A mode's diffusivity sums its couplings to the others by the heat flux, and we gave that sum's delta function a Gaussian's standard deviation of 1.1 meV, which is four spacings of the lower half of the modes. The modes have Bose–Einstein statistics, and the structure is frozen at every temperature. Anharmonicity, the long free paths of sound waves, any electrons' heat and a film's interfaces are left out.", "known_error": "It usually reads low, and it failed its check on films. For about 55 bulk oxide glasses at room temperature, it gave a median 0.8 of the measured value, and 0.65 to 1.1 for eight in ten. About a quarter of those were measured as diffusivities, which we multiplied by our own heat capacities. For 19 oxide and nitride films the median was 0.8 too, but that range was 0.5 to 1.6, and it predicted the changes between one laboratory's films no better than assuming none. In–Zn and In–Ga–Zn oxides read 0.45 to 0.75, and no oxide of Hf or Zr could be checked. Other temperatures are nearly unchecked, and the cold values can be much lower still, as Si₃N₄'s was at 100 K.", "at_300_k_w_per_m_k": 0.757, "along_x_y_and_z_at_300_k_w_per_m_k": [0.74, 0.81, 0.722], "by_temperature_w_per_m_k": {"100 K": 0.429, "150 K": 0.561, "200 K": 0.651, "250 K": 0.713, "300 K": 0.757, "400 K": 0.812, "500 K": 0.843, "600 K": 0.861}}, "dielectric_response": {"method": "Perturbation theory in r²SCAN+rVV10 by our DFT code, on a shifted 2×2×2 mesh, with the ions' part from the harmonic modes at Γ. One soft mode can dominate that part in a cell.", "known_error": "These weren't themselves checked against measurements. In 356 oxide cells both constants were a median 2% above those of a method in VASP, whose static constant erred by about 25% against measured oxides. That one was 1.6 to 1.8 times too high for five of nine films with much La or Zr, and only 0.4 to 0.6 of the four highest measured constants, those of Nb₂O₅, SrTa₂O₆, LaLuO₃ and a bismuth borate.", "electronic_dielectric_constant": 3.86, "static_dielectric_constant": 14.8, "mean_born_charges_e": {"Al": 2.77, "Ga": 2.92, "In": 3.21, "O": -2.02, "Zn": 2.1}}, "notes_on_the_results": {"remarks": ["1 of the 6 melts showed Bragg peaks at first, and ended amorphous only when cooled again, faster."]}, "run_times": ["r²SCAN+rVV10 relaxation, perturbation theory with a field and Allen–Feldman sums in our DFT code (99 atoms): 596 s on 16 vCPUs (AMD EPYC)."]}